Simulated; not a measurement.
{"formula": "Ba2LaAg6", "space_group": "P6/mmm", "property": "Bader charges", "method": {"name": "r²SCAN, with Bader's analysis of the density", "program": "our DFT code", "known_error": "In our tests on over 100 crystals, our DFT code's and VASP's mean charges of an element differed by 0.01 e in the median, and by about 0.3 e at most, in perchlorates, where our DFT code's match a calculation with all the electrons."}, "notes": ["A Bader charge is not an oxidation state: in a salt it's usually smaller, and in an alloy it also counts how the atoms share the space.", "Our own script averages the atoms' charges, and gives any maximum of the density on a bond between two like atoms of a non-metal or metalloid to those atoms.", "Electrons between the atoms, as in an electride, count as an atom's unless the density has a maximum there."], "values": {"mean_charges_e": {"Ba": 1.24, "La": 1.53, "Ag": -0.67}, "mean_basin_volumes_Å3": {"Ba": 27.5, "La": 25.9, "Ag": 28.2}}, "structure": {"cell": {"a": 8.395, "c": 4.099}, "sites": [["Ba", "2c", "1/3", "2/3", 0], ["La", "1a", 0, 0, 0], ["Ag", "6k", 0.3287, 0, 0.5]], "relaxed_in": "r²SCAN", "starting_structure": "a calculated one from the Alexandria database"}, "ground_state": {"method": "r²SCAN", "program": "our DFT code", "energy_above_hull_meV_per_atom": 35, "magnetic_order": "none"}, "run_times": {"this_property": ["Our DFT code, r²SCAN single point with Bader charges (9 atoms, 432 k-points): 24 s on 4 vCPUs (AMD EPYC)."]}}